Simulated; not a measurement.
{"formula": "La2O3", "space_group": "P-3m1", "property": "the elastic constants, and the bulk, shear and Young's moduli", "method": {"name": "small strains, starting from the crystal as relaxed in BEEF-vdW", "program": "VASP 6.6.1", "run_in": "BEEF-vdW", "as_run": ["VASP strained the relaxed crystal, in BEEF-vdW."], "by_quantity": ["bulk modulus: BEEF-vdW, Hill's mean"], "in_general": "The cell is strained slightly along each independent direction, its atoms are relaxed, and the elastic constants are read from the stresses, in the ground state's own method and magnetic order. The moduli are Hill's means for a dense polycrystal at 0 K. They say how a perfect crystal gives at first, and nothing of when it yields or breaks. Our DFT code, VASP or ABINIT gives the forces and stresses, and our own scripts fit the constants to them. Outside our DFT code they also relax the atoms, and they correct VASP's stress for its cutoff."}, "notes": ["VASP strained the relaxed crystal, in BEEF-vdW."], "caution": "Some of these results are doubtful; see the notes after them.", "values": {"bulk_modulus_in_GPa": 110, "shear_modulus_in_GPa": 37, "Young's_modulus_in_GPa": 99}, "structure": {"cell": {"a": 3.951, "c": 6.237}, "sites": [["La", "2d", "1/3", "2/3", 0.2473], ["O", "1a", 0, 0, 0], ["O", "2d", "1/3", "2/3", 0.6459]], "relaxed_in": "BEEF-vdW", "starting_structure": "a calculated one from the Materials Project"}, "notes_on_the_results": {"notes": ["Elastic constants in GPa (atoms relaxed under strains of about 1%, x along a and y in the plane of a and b): C₁₁ = 190, C₁₂ = 112, C₁₃ = 74.9, C₃₃ = 126, C₄₄ = 56.0, C₁₄ = 31.4.", "A polycrystal, by Hill's mean: bulk modulus 110 GPa, shear modulus 36.7 GPa, Young's modulus 99.0 GPa, Poisson's ratio 0.35. The crystal is so anisotropic that the mean is only a rough guide, since Reuss's and Voigt's bounds put the shear modulus between 27.0 and 46.4 GPa."]}, "run_times": {"this_calculation": ["The learned potential PET-OMat, finite-difference Hessian to precondition DFT's relaxation, 4 runs (5 atoms): 9 to 10 s each on 4 vCPUs (AMD EPYC), summing to 37 s.", "VASP, BEEF-vdW relaxation in a fixed cell for the elastic constants, 4 runs (5 atoms, 288 k-points): from 98 s to 5.0 min (both of those: 2 steps) on 16 vCPUs (AMD EPYC), summing to 14 min.", "Together these used 3.8 vCPU-hours."]}}